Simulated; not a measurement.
{"formula": "Sr5La5CuNi4O20", "space_group": "P1", "property": "magnetic ground state among collinear orders", "method": {"name": "r²SCAN+U (U = 2.4 eV on Ni)", "program": "dft", "known_error": "On oxides and halides with a U in our tests, it told rightly whether a magnet has a net moment or is an antiferromagnet in 158 of 184, missed measured ordered moments by 0.3 μB on average, and gave an order to 10 of 11 that really have none. Its competing phases and elements may have used any of our builds. Put on one zero, their energies agreed within 0.13 meV per atom in nine of ten, but about one magnetic run in fifty ended in another state."}, "notes": ["The moments are spins alone, and a site's is that within a sphere whose radius is about 0.4 of its atom's shortest bond.", "A label such as Ni1 counts that element's sites, in the structure's order.", "r²SCAN binds monovalent Cu in oxides too weakly against divalent Cu and the metal, by about 0.1 eV for each Cu atom in our test against measurement. So it makes Cu₂O unstable against CuO and Cu, though the real one is stable."], "caution": "Some of these results are doubtful; see the notes after them.", "structure": {"cell": {"a": 6.767, "b": 8.587, "c": 8.58, "alpha": 90.05, "beta": 67.55, "gamma": 82.69}, "sites": [["Sr", "1a", 0, 0, 0], ["Sr", "1a", -0.001, 0.5987, 0.8024], ["Sr", "1a", -0.0001, 0.1996, 0.6035], ["Sr", "1a", 0.0004, 0.3993, 0.2002], ["Sr", "1a", 0.4315, 0.8559, 0.5719], ["La", "1a", 0.4406, 0.2559, 0.7682], ["La", "1a", 0.4427, 0.0551, 0.1712], ["La", "1a", 0.4433, 0.4569, 0.3705], ["La", "1a", 0.444, 0.6545, 0.9673], ["La", "1a", 0.9889, 0.8002, 0.405], ["Cu", "1a", 0.7244, 0.7278, 0.1842], ["Ni", "1a", 0.7183, 0.9272, 0.7859], ["Ni", "1a", 0.7263, 0.3263, 0.9839], ["Ni", "1a", 0.7246, 0.1282, 0.3846], ["Ni", "1a", 0.725, 0.5264, 0.5845], ["O", "1a", 0.0318, 0.894, 0.6838], ["O", "1a", 0.0548, 0.2912, 0.8857], ["O", "1a", 0.0562, 0.0857, 0.2893], ["O", "1a", 0.0598, 0.505, 0.4804], ["O", "1a", 0.0604, 0.6961, 0.0897], ["O", "1a", 0.3753, 0.7624, 0.2821], ["O", "1a", 0.3943, 0.5482, 0.6875], ["O", "1a", 0.3972, 0.1722, 0.4817], ["O", "1a", 0.3984, 0.3574, 0.0814], ["O", "1a", 0.4002, 0.9608, 0.8875], ["O", "1a", 0.7107, 0.8308, 0.985], ["O", "1a", 0.7102, 0.5297, 0.0882], ["O", "1a", 0.7096, 0.1233, 0.8863], ["O", "1a", 0.7151, 0.4242, 0.7911], ["O", "1a", 0.7136, 0.2302, 0.1839], ["O", "1a", 0.7106, 0.7303, 0.6896], ["O", "1a", 0.7108, 0.027, 0.5918], ["O", "1a", 0.7201, 0.3266, 0.486], ["O", "1a", 0.7136, 0.9315, 0.2886], ["O", "1a", 0.7137, 0.6288, 0.3874]], "relaxed_in": "r²SCAN+U (U = 2.4 eV on Ni)", "starting_structure": "a calculated one from the Materials Project"}, "values": {"magnetic_order": "ferrimagnetic", "kind_of_order_is_decided_in_this_method": true, "net_moment_μB_per_formula_unit": 2.0, "magnetisation_T": 0.051, "site_moments_μB": {"Cu": -0.86, "Ni1": 0.7, "Ni2": 1.08, "Ni3": 1.18, "Ni4": 1.29, "O1": -0.07, "O2": -0.04, "O3": -0.04, "O5": -0.17, "O6": -0.14, "O7": -0.04, "O8": -0.05, "O9": -0.05, "O10": -0.06, "O11": -0.07, "O12": -0.1, "O13": -0.07, "O14": -0.07, "O15": -0.06, "O16": -0.05, "O17": -0.1, "O18": -0.13, "O19": -0.09, "O20": -0.12}, "list_of_orders": [{"order": "the ground state's order (spins opposed in all of the Cu–Ni1 pairs at 3.84 Å, none of the Ni1–Ni4 pairs at 3.84 Å, none of the Ni2–Ni4 pairs at 3.84 Å, all of the Cu–Ni3 pairs at 3.84 Å, all of the Cu–Ni2 pairs at 3.85 Å and none of the Ni1–Ni2 pairs at 6.72 Å)", "energy_meV_per_magnetic_atom": 0}, {"order": "spins opposed in all of the Cu–Ni1 pairs at 3.84 Å, none of the Ni1–Ni4 pairs at 3.84 Å, none of the Ni2–Ni4 pairs at 3.84 Å, all of the Cu–Ni3 pairs at 3.84 Å, all of the Cu–Ni2 pairs at 3.85 Å and all of the Ni1–Ni2 pairs at 6.72 Å", "energy_meV_per_magnetic_atom": 0.0}, {"order": "spins opposed in none of the Cu–Ni1 pairs at 3.84 Å, all of the Ni1–Ni4 pairs at 3.84 Å, none of the Ni2–Ni4 pairs at 3.84 Å, none of the Cu–Ni3 pairs at 3.84 Å, all of the Cu–Ni2 pairs at 3.85 Å and all of the Ni1–Ni2 pairs at 6.72 Å", "energy_meV_per_magnetic_atom": 22}]}, "ground_state": {"method": "r²SCAN+U", "program": "dft", "energy_above_hull_meV_per_atom": 3}, "notes_on_the_results": {"notes": ["By their coarse meshes of k-points, the list's energies can be several meV off.", "Spins are opposed in all of the Cu–Ni1 pairs at 3.84 Å and in none of the Ni1–Ni4 pairs at 3.84 Å. The pairs that O bridges at over 140° are Ni–O–Ni at 3.84 Å (175 to 178°), all parallel; and Cu–O–Ni at 3.84 Å (174 to 176°), all opposed.", "This is the lowest state found from 45 collinear starts. The list's distances and energies, per Cu or Ni atom, are from rougher runs with fewer k-points, on the structure relaxed from parallel spins. Some spins of a parallel start turned over by themselves, so there is no relaxed parallel state to compare with. The list leaves out further states, from +22 up.", "The electrons with a U may settle in several states, and this is the lowest that a search found in this cell.", "The crystal has moments on Cu, which has no U, and in our tests on such compounds so narrow a gap in r²SCAN+U was typically a seventh of HSE06's."]}}